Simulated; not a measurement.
{"formula": "Sn(SeO3)2", "space_group": "Pa-3", "property": "electric field gradients and quadrupole couplings", "method": {"name": "r²SCAN", "program": "dft", "known_error": "In our tests on 74 crystals, 83 quadrupole couplings of various elements lay typically 10% from the measured ones, and within 25% four times in five, though small ones can be far off."}, "notes": ["The gradients are for atoms at rest. Vzz is the tensor's principal value of largest size. A coupling is the size of eQVzz/h, for the isotope's tabulated quadrupole moment Q (Stone, IAEA, INDC(NDS)-0833, 2021).", "Spin–orbit coupling is left out, which can move the gradients at and beside Sn. In our tests it moved some heavy elements' by next to nothing, and Bi's in Bi₂Se₃ by over half.", "The remaining notes are on the crystal's structure and ground state.", "The gap in r²SCAN is typically 20 to 30% too narrow, by our tests."], "values": {"sites": {"Sn": {"Vzz_1e21_V_per_m2": 1.02, "asymmetry": 0.0}, "Se": {"Vzz_1e21_V_per_m2": -33.7, "asymmetry": 0.0}, "O": {"Vzz_1e21_V_per_m2": 14.4, "asymmetry": 0.39, "Vzz_axis": "along ⟨111⟩ (towards a neighbouring Se)", "isotope": "17O", "quadrupole_coupling_size_MHz": 8.94, "highest_NQR_line_MHz": 2.61}}}, "structure": {"cell": {"a": 8.226}, "sites": [["Sn", "4a", 0, 0, 0], ["Se", "8c", 0.3332, 0.3332, 0.3332], ["O", "24d", 0.0332, 0.7446, 0.465]], "relaxed_in": "r²SCAN", "starting_structure": "a calculated one from the Materials Project"}, "ground_state": {"method": "r²SCAN", "program": "dft", "energy_above_hull_meV_per_atom": 0, "magnetic_order": "none"}, "notes_on_the_results": {"notes": ["By Löwdin's projections, O's p orbital along the axis of Vzz holds 1.39 electrons, and the two across it 1.80 each on average. These counts move charge from anions to cations, so they compare only between sites with like neighbours, and to about 0.03 electron. In our tests such counts followed large changes of a gradient, but not always those of about 10%."]}, "run_times": {"this_property": ["r²SCAN single point with electric field gradients (36 atoms, 5×5×5 k-mesh): 9 s on 16 vCPUs (AMD EPYC).", "r²SCAN single point (36 atoms, 5×5×5 k-mesh): 16 s on 16 vCPUs (AMD EPYC).", "Together these used 6.7 vCPU-minutes."]}}